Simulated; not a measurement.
{"formula": "MnZn2Ga", "space_group": "P4/mmm", "property": "magnetic ground state among collinear orders", "method": {"name": "r²SCAN", "program": "dft", "known_error": "On metals of V to Ni other than oxides and halides in our tests, it told rightly whether a magnet has a net moment or is an antiferromagnet in 82 of 96, made strong magnets' net moments 14% too large on average, and gave moments to 13 of 22 that have no magnetic order. Its competing phases and elements may have used one too. Put on one zero, their energies agreed within 0.13 meV per atom in nine of ten, but about one magnetic run in fifty ended in another state."}, "notes": ["The moments are spins alone, and a site's is that within a sphere whose radius is about 0.4 of its atom's shortest bond.", "Moments that are too large can reverse the polarisation's sign, as they do in iron.", "In our tests r²SCAN made most magnetic metals' net moments too large, a few by over half. A weak moment can be several times too large, and even a large one may not be real."], "caution": "Some of these results are doubtful; see the notes after them.", "values": {"magnetic_order": "ferromagnetic", "kind_of_order_is_decided_in_this_method": false, "net_moment_μB_per_formula_unit": 3.12, "magnetisation_T": 0.65, "site_moments_μB": {"Mn": 3.42, "Zn": -0.07, "Ga": -0.11}, "spin_polarisation_at_fermi_level_percent": -14, "list_of_orders": [{"order": "parallel spins", "energy_meV_per_magnetic_atom": 0}, {"order": "spins opposed in all of the Mn–Mn pairs at 3.78 Å and half at 3.91 Å", "energy_meV_per_magnetic_atom": 24}, {"order": "spins opposed in all of the Mn–Mn pairs at 3.78 Å and all at 3.91 Å", "energy_meV_per_magnetic_atom": 34}, {"order": "spins opposed in all of the Mn–Mn pairs at 3.78 Å and none at 3.91 Å", "energy_meV_per_magnetic_atom": 68}]}, "structure": {"cell": {"a": 3.781, "c": 3.911}, "sites": [["Mn", "1a", 0, 0, 0], ["Zn", "2e", 0, 0.5, 0.5], ["Ga", "1c", 0.5, 0.5, 0]], "relaxed_in": "r²SCAN", "starting_structure": "a calculated one from the Alexandria database"}, "ground_state": {"method": "r²SCAN", "program": "dft", "energy_above_hull_meV_per_atom": 0}, "notes_on_the_results": {"notes": ["By their coarse meshes of k-points, the list's energies can be several meV off.", "The polarisation is averaged over about 0.1 eV, and is negative since it favours the minority spin.", "The magnetic order is undecided, since the lowest states are too close to rank with confidence. One of them has opposed spins and no net moment, and the values are for another.", "This is the lowest state found from seven collinear starts. The list's distances and energies, per Mn, are from rougher runs with fewer k-points, on the structure relaxed from parallel spins. With the two compared states relaxed and with the full k-points, the best other state lies 2.7 meV per Mn higher. The best other state turns over less often than the simplest orders do, as with two layers up and two down. Against parallel spins, one of the simplest lies at +34 meV per Mn with the full k-points, and any that had only a rougher run may lie lower. The list leaves out further states, from +119 up."]}}